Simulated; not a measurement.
{"formula": "Al0.875Ti0.125N", "space_group": "P6_3mc", "property": "random alloy", "of": {"alloy": "Al1-xTixN", "x": 0.125}, "method": {"name": "r²SCAN on a special quasirandom cell of 64 atoms, at 0 K and without the entropy of mixing; the gap is HSE06's without spin–orbit coupling, from that cell's highest filled level to its lowest empty one", "program": "The DFT code, and icet 4.0 for the arrangement", "known_error": "In our tests on 44 magnetic insulators of 3d metals, HSE06 missed the measured gap, mostly an edge of absorption, by 0.7 eV on average, and was usually too wide."}, "notes": ["The gap is that of one small arrangement, whose outermost levels may lie on a few atoms, so it can differ in a larger cell.", "Without a U, r²SCAN's gap in a compound with moments on an open d shell can be several times too narrow, or missing.", "HSE06 can hold up the moments of an open d shell, and open a false gap in a compound that is really a metal, or make a real gap far too wide.", "The cell holds only 4 Ti atoms, so it is a rough stand-in for a random alloy.", "The distances are means over each shared site's 4 nearest atoms.", "The formation energy is relative to fcc Al, ω-Ti (lower in r²SCAN than its usual form) and N₂ molecules.", "Our list of phases has no other structure of this formula, so none was compared."], "caution": "Some of these results are doubtful; see the notes after them.", "values": {"band_gap_eV": 1.66, "mixing_energy_meV_per_atom": 106.0, "interaction_parameter_eV_per_shared_site": 1.939, "formation_energy_eV_per_atom": -1.55, "net_spin_moment_μB_per_atom": 0.06, "mean_sizes_of_spin_moments_in_atomic_spheres_μB": {"Ti": 0.55}, "density_g_per_cm3": 3.39, "volume_Å3_per_atom": 10.67, "volume_above_vegards_law_percent": 1.4, "mean_nearest_neighbour_distances_Å": {"Al–N": 1.89, "Ti–N": 2.01}}, "structure": {"cell": {"a": 3.139, "c": 5.004}, "sites": [[{"Al": 0.875, "Ti": 0.125}, "2b", "1/3", "2/3", 0], ["N", "2b", "1/3", "2/3", 0.3828]], "relaxed_in": "r²SCAN", "starting_structure": "one between the relaxed AlN and TiN, both begun in the structure of AlN, which is a measured one from the Crystallography Open Database"}, "ground_state": {"method": "r²SCAN", "program": "dft", "energy_above_hull_meV_per_atom": 120}, "notes_on_the_results": {"notes": ["TiN relaxes far from this structure, into space group P6_3/mmc, and the mixing energy and Vegard's law are taken from that form.", "Among measured and predicted phases the hull is of AlN (P6_3mc) and TiN (Fm-3m), and lies 14 meV per atom below those end members.", "Neither end member was found to have moments, and the cell was started with parallel spins on Ti. Another cell, which was started without spin, gave a mixing energy of 111.6 meV per atom, at x = 0.125. No other start was tried, so a lower state may exist.", "The structure is the supercell's average, in AlN's symmetry, and the atoms lie up to 0.22 Å from its sites. A learned potential took the relaxation's first steps, and DFT finished it."]}, "run_times": {"this_property": ["r²SCAN single point, 7 runs (4 atoms): from 4 s (320 k-points, spin-polarised) to 7 s (900 k-points, spin-polarised, light settings) on 4 vCPUs, summing to 40 s.", "r²SCAN single point (64 atoms, 7×7×7 k-mesh): 4.8 min on 16 vCPUs (AMD EPYC).", "r²SCAN single point (64 atoms, 7×7×7 k-mesh, spin-polarised): 6.7 min on 32 vCPUs (AMD EPYC).", "r²SCAN relaxation, 8 runs (4 atoms): from 5 s (320 k-points, 5 steps) to 26 s (1,008 k-points, spin-polarised, 13 steps) on 4 vCPUs, summing to 99 s.", "r²SCAN relaxation, 3 runs: from 11 s (4 atoms, 5,776 k-points, 6 steps) to 3.4 min (64 atoms, 4×4×4 k-mesh, spin-polarised, 5 steps) on 16 vCPUs (AMD EPYC), summing to 6.0 min.", "r²SCAN single point with band energies, 3 runs (4 atoms): from 6 s (320 k-points, bands at 129 k-points) to 6 s (1,210 k-points, bands at 380 k-points) on 4 vCPUs, summing to 18 s.", "r²SCAN single point with band energies, 2 runs (64 atoms, 7×7×7 k-mesh, spin-polarised): 6.7 min (bands at 39 k-points) and 10 min (bands at 157 k-points) on 32 vCPUs (AMD EPYC).", "The learned potential PET-MAD, first guess at the structure, which DFT may not use (4 atoms): 10 s on 4 vCPUs (Intel Xeon).", "The learned potential PET-OMat, relaxations of the shaken end members, with the choice of their supercell (64 atoms): 25 s on 4 vCPUs (AMD EPYC).", "icet and the learned potential PET-OMat, search for a special quasirandom structure, and its relaxation to start DFT from (64 atoms): 26 s on 4 vCPUs (Intel Xeon).", "r²SCAN relaxation, unconverged, 3 runs (64 atoms, 4×4×4 k-mesh, 6 steps): from 3.0 min to 8.1 min (spin-polarised) on 16 vCPUs (AMD EPYC), summing to 19 min.", "HSE06 single point with band energies (64 atoms, 18 k-points, bands at 1 k-point, spin-polarised): 3.4 min on 32 vCPUs (AMD EPYC).", "Together these used 22 vCPU-hours.", "Its runs, timed or not, include those on its pure end members."]}}